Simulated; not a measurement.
{"material": "amorphous Sc₀.₅Ta₀.₅O₁.₇₁N₀.₁₉ on 4H-SiC", "family": "amorphous insulators on GaN and silicon carbide", "design": {"channel": "4H-SiC", "host": "Sc", "guest": "Ta", "share": 0.5, "nitrogen": 0.1}, "what": "one cell of amorphous Sc₀.₅Ta₀.₅O₁.₇₁N₀.₁₉", "formula": "Sc17Ta17N6O59", "method": "Quenched from the melt with the learned potential PET-MAD, which also gave the vibrations, and relaxed with its cell in r²SCAN (our DFT code). The gap with vibrations is from one snapshot, so its difference from the gap at rest is noisy. A gap is at Γ. It passes over one filled level for every 20 anions, and up to as many empty ones that are spread over fewer than ten atoms. The optical permittivity is from r²SCAN in VASP.", "check_against_measurements": {"summary": "Barriers for holes were compared with 18 photoemission values from three groups, mostly of simple oxides on GaN. A change of insulator within one group's values was 0.63 eV off, against 1.03 eV for predicting no change, but among the metal oxides alone it was hardly better than predicting no change. Barriers for electrons failed the same check (1.6 eV off, no better than no change), and oxynitrides, the interface's own dipole and the other properties are unchecked.", "properties": {"barrier for holes": {"bar": "missed, with an error in a change of 0.63 eV, where 0.5 was allowed and predicting no change gives 1.03", "least_change_taken_as_resolved": "0.65 eV"}}, "failed": {"barrier for electrons": "an error in a change of 1.63 eV, against a bar of 0.50 and 1.60 for predicting no change"}}, "known_limit": "Against 12 measured cases on GaN and SiC, ten of this method's conduction edges were within about 0.8 eV, as often high as low. MgO's was about 3 eV too low, and that of an oxide of Al and Ti 1.5 eV too high. So a change in the barrier for electrons between insulators was no better than predicting none.", "caveats": ["By our own rule, a cell is partly crystallised if its cations' strongest Bragg peak is over half a perfect crystal's. Glassy ones have 0.15 to 0.4 of it, and some lie between.", "The hybrid's gaps of these glasses can miss those of real films by about 2 eV either way. Silica's is 9.9 eV against a measured 8.9 (Afanas'ev and Stesmans, 2000), and MgO's barriers on GaN are 2.3 eV for holes and 0.1 for electrons, against a measured 1.2 and 2.8 (Supardan and colleagues, 2019)."], "quench_ps": 14.7, "partly_crystallised": false, "density_g_cm3": 6.083, "optical_permittivity_zz": 4.307, "gap_ev": {"r2scan": 3.825, "hse06": 4.842, "dielectric_dependent_pbe0": 5.448, "dielectric_dependent_pbe0_with_vibrations": 5.223}, "cations": {"Sc": {"anions_around": 5.882, "median_bond_angstrom": 2.123}, "Ta": {"anions_around": 5.706, "median_bond_angstrom": 1.958}}, "largest_force_left_ev_angstrom": 0.048, "structure_from_learned_potential": {"lattice_angstrom": [[11.003, 0.0, 0.0], [0.0, 11.003, 0.0], [0.0, 0.0, 11.003]], "sites_fractional": [["Sc", 0.6806, 0.0456, 0.806], ["O", 0.8428, 0.2396, 0.2031], ["N", 0.6949, 0.7308, 0.3913], ["O", 0.7876, 0.4946, 0.5406], ["Sc", 0.1747, 0.7223, 0.7433], ["Ta", 0.8411, 0.0971, 0.2991], ["Ta", 0.3774, 0.0355, 0.8276], ["Ta", 0.872, 0.4113, 0.1774], ["O", 0.3519, 0.6646, 0.776], ["O", 0.5254, 0.4615, 0.8081], ["O", 0.9203, 0.9282, 0.97], ["Ta", 0.089, 0.9269, 0.9542], ["O", 0.9662, 0.0189, 0.6468], ["O", 0.6479, 0.6821, 0.7124], ["O", 0.2126, 0.3174, 0.0909], ["Ta", 0.4952, 0.7556, 0.7251], ["Ta", 0.2344, 0.7109, 0.1616], ["N", 0.4749, 0.1659, 0.4616], ["Sc", 0.6716, 0.4984, 0.6795], ["O", 0.5722, 0.5753, 0.2473], ["O", 0.0584, 0.3279, 0.8075], ["O", 0.249, 0.5756, 0.001], ["O", 0.8248, 0.1692, 0.7996], ["O", 0.3951, 0.7514, 0.1301], ["Ta", 0.396, 0.5265, 0.4335], ["Sc", 0.9469, 0.5752, 0.5841], ["O", 0.1873, 0.8118, 0.5877], ["O", 0.313, 0.0997, 0.2476], ["Ta", 0.8456, 0.7334, 0.7881], ["Sc", 0.4934, 0.0837, 0.2893], ["Sc", 0.1617, 0.0139, 0.2706], ["O", 0.3313, 0.3022, 0.6234], ["O", 0.4468, 0.8041, 0.574], ["O", 0.7109, 0.4307, 0.1063], ["Sc", 0.3148, 0.8391, 0.45], ["Sc", 0.6924, 0.5265, 0.3963], ["O", 0.8175, 0.9987, 0.1702], ["Sc", 0.5047, 0.8561, 0.005], ["O", 0.5412, 0.5265, 0.5229], ["N", 0.6336, 0.7879, 0.1383], ["Sc", 0.443, 0.3039, 0.7677], ["O", 0.0211, 0.4046, 0.5499], ["O", 0.097, 0.1926, 0.601], ["O", 0.3837, 0.9964, 0.0021], ["O", 0.0118, 0.7789, 0.8227], ["Ta", 0.3116, 0.1722, 0.5112], ["Ta", 0.6484, 0.2068, 0.5042], ["O", 0.2186, 0.912, 0.8204], ["O", 0.777, 0.7128, 0.957], ["N", 0.4995, 0.9028, 0.8122], ["O", 0.6755, 0.095, 0.3496], ["O", 0.7657, 0.8915, 0.7595], ["Ta", 0.0169, 0.2694, 0.4475], ["O", 0.6656, 0.9634, 0.979], ["O", 0.9807, 0.4453, 0.0559], ["Ta", 0.7842, 0.8635, 0.061], ["Sc", 0.8251, 0.9309, 0.5858], ["O", 0.2297, 0.0131, 0.46], ["O", 0.6414, 0.3463, 0.35], ["O", 0.2923, 0.4251, 0.8311], ["O", 0.1353, 0.7828, 0.0407], ["N", 0.4986, 0.2176, 0.1491], ["O", 0.1393, 0.0248, 0.0838], ["O", 0.4819, 0.4734, 0.0525], ["O", 0.8784, 0.7544, 0.6142], ["O", 0.3288, 0.1943, 0.8874], ["Ta", 0.9855, 0.1781, 0.7536], ["O", 0.6926, 0.0702, 0.5996], ["Sc", 0.6385, 0.6024, 0.0627], ["Sc", 0.3271, 0.1664, 0.0744], ["O", 0.3114, 0.0672, 0.663], ["Sc", 0.1741, 0.4117, 0.6664], ["N", 0.3908, 0.4085, 0.3052], ["Sc", 0.1392, 0.4168, 0.9592], ["O", 0.5194, 0.6785, 0.9327], ["O", 0.263, 0.5118, 0.5291], ["O", 0.3887, 0.6857, 0.3648], ["Ta", 0.5363, 0.3724, 0.2034], ["O", 0.5224, 0.1377, 0.7913], ["O", 0.1903, 0.5684, 0.2392], ["Ta", 0.3994, 0.5431, 0.9154], ["O", 0.4722, 0.9036, 0.3325], ["O", 0.8417, 0.5639, 0.7589], ["O", 0.8358, 0.5459, 0.2768], ["O", 0.9836, 0.6657, 0.4252], ["O", 0.0964, 0.5696, 0.7057], ["O", 0.0139, 0.3676, 0.3028], ["O", 0.2009, 0.8325, 0.284], ["Sc", 0.1461, 0.9804, 0.6347], ["O", 0.6167, 0.314, 0.6304], ["O", 0.1996, 0.2654, 0.407], ["Sc", 0.2029, 0.3895, 0.2565], ["O", 0.0168, 0.1119, 0.3385], ["O", 0.8724, 0.924, 0.4], ["Ta", 0.8665, 0.7542, 0.3477], ["O", 0.0731, 0.0824, 0.8543], ["O", 0.8464, 0.2186, 0.4629], ["Ta", 0.5542, 0.7531, 0.2901], ["O", 0.8907, 0.7751, 0.1815]]}, "structure_after_r2scan": {"lattice_angstrom": [[10.749, -0.143, -0.033], [-0.143, 11.399, 0.442], [-0.033, 0.442, 10.866]], "sites_fractional": [["Sc", 0.68, 0.0395, 0.8056], ["O", 0.8335, 0.248, 0.1842], ["N", 0.696, 0.7221, 0.3906], ["O", 0.7895, 0.4984, 0.5355], ["Sc", 0.1751, 0.6877, 0.7785], ["Ta", 0.8355, 0.1039, 0.2821], ["Ta", 0.3812, 0.0419, 0.8349], ["Ta", 0.8696, 0.4152, 0.1598], ["O", 0.3689, 0.6611, 0.7501], ["O", 0.5344, 0.4606, 0.8064], ["O", 0.9422, 0.9065, 0.9691], ["Ta", 0.1127, 0.9237, 0.9793], ["O", 0.9766, 0.018, 0.6537], ["O", 0.6474, 0.6845, 0.7066], ["O", 0.2098, 0.32, 0.0772], ["Ta", 0.5048, 0.7717, 0.7267], ["Ta", 0.2406, 0.7239, 0.2088], ["N", 0.4702, 0.1602, 0.4667], ["Sc", 0.6642, 0.506, 0.6674], ["O", 0.551, 0.5806, 0.2554], ["O", 0.0613, 0.3096, 0.8071], ["O", 0.2349, 0.5801, 0.9424], ["O", 0.8363, 0.1493, 0.8098], ["O", 0.393, 0.7595, 0.1382], ["Ta", 0.3941, 0.525, 0.4087], ["Sc", 0.9535, 0.5675, 0.5882], ["O", 0.1968, 0.7934, 0.6121], ["O", 0.3049, 0.1023, 0.2608], ["Ta", 0.834, 0.7307, 0.7786], ["Sc", 0.4899, 0.085, 0.2935], ["Sc", 0.1493, 0.0198, 0.2939], ["O", 0.3305, 0.2856, 0.6241], ["O", 0.4662, 0.8329, 0.5712], ["O", 0.696, 0.4363, 0.0981], ["Sc", 0.309, 0.839, 0.4721], ["Sc", 0.6977, 0.5252, 0.3816], ["O", 0.8255, 0.0081, 0.1567], ["Sc", 0.5058, 0.8573, 0.0069], ["O", 0.5371, 0.5242, 0.5081], ["N", 0.6398, 0.7786, 0.1368], ["Sc", 0.4503, 0.3043, 0.7656], ["O", 0.0231, 0.4152, 0.5316], ["O", 0.0876, 0.2103, 0.6006], ["O", 0.3779, 0.9937, 0.0102], ["O", 0.005, 0.7612, 0.7973], ["Ta", 0.3025, 0.1654, 0.5146], ["Ta", 0.6447, 0.2168, 0.5009], ["O", 0.2245, 0.8852, 0.8447], ["O", 0.7823, 0.7193, 0.9567], ["N", 0.498, 0.9109, 0.8155], ["O", 0.6737, 0.1053, 0.3487], ["O", 0.7568, 0.888, 0.754], ["Ta", 0.0104, 0.2802, 0.4427], ["O", 0.673, 0.9593, 0.9823], ["O", 0.9754, 0.4553, 0.0309], ["Ta", 0.7952, 0.861, 0.069], ["Sc", 0.8228, 0.9534, 0.5866], ["O", 0.2186, 0.0059, 0.4789], ["O", 0.6416, 0.3468, 0.3478], ["O", 0.3023, 0.4163, 0.8177], ["O", 0.1405, 0.7757, 0.074], ["N", 0.4919, 0.2214, 0.1453], ["O", 0.1421, 0.027, 0.101], ["O", 0.4663, 0.4793, 0.052], ["O", 0.8636, 0.7742, 0.5888], ["O", 0.3352, 0.1945, 0.8886], ["Ta", 0.9982, 0.1616, 0.7593], ["O", 0.693, 0.0811, 0.6046], ["Sc", 0.6345, 0.6097, 0.0652], ["Sc", 0.3141, 0.1669, 0.0751], ["O", 0.2961, 0.06, 0.6767], ["Sc", 0.1777, 0.3956, 0.6553], ["N", 0.3903, 0.3952, 0.3032], ["Sc", 0.1307, 0.4197, 0.9332], ["O", 0.5154, 0.6831, 0.93], ["O", 0.27, 0.4971, 0.5188], ["O", 0.3769, 0.6985, 0.3718], ["Ta", 0.5309, 0.3682, 0.1963], ["O", 0.5277, 0.1397, 0.7954], ["O", 0.2197, 0.5635, 0.2502], ["Ta", 0.402, 0.5391, 0.8966], ["O", 0.4896, 0.9073, 0.3156], ["O", 0.8363, 0.5685, 0.7508], ["O", 0.833, 0.5394, 0.2532], ["O", 0.9874, 0.6658, 0.4291], ["O", 0.101, 0.5431, 0.7191], ["O", 0.0125, 0.3737, 0.2847], ["O", 0.1919, 0.8414, 0.3135], ["Sc", 0.145, 0.9451, 0.6675], ["O", 0.6131, 0.3165, 0.624], ["O", 0.1949, 0.2617, 0.4017], ["Sc", 0.2063, 0.3839, 0.2418], ["O", 0.0084, 0.1297, 0.3332], ["O", 0.868, 0.9455, 0.403], ["Ta", 0.8668, 0.7748, 0.3893], ["O", 0.1027, 0.0662, 0.8554], ["O", 0.8409, 0.2304, 0.4603], ["Ta", 0.5522, 0.7561, 0.2912], ["O", 0.8858, 0.7961, 0.2135]]}, "run_times": ["r²SCAN and HSE06 on the channel's crystal in our DFT code (8 atoms): 8 s on 16 vCPUs (Intel Xeon).", "melt, quench and vibrations of the glass with PET-MAD, 6 runs (99 atoms): 1,818 to 2,136 s each on 4 vCPUs (AMD EPYC).", "r²SCAN relaxation of the glass in our DFT code, 6 runs (99 atoms): 211 to 496 s each on 16 vCPUs (Intel Xeon).", "levels of the glass in our DFT code, once with HSE06 and twice with dielectric-dependent PBE0, 6 runs (99 atoms): 332 to 553 s each on 16 vCPUs (Intel Xeon).", "melt and quench of the insulator on the channel with PET-MAD, 10 runs (278 atoms): 973 to 2,416 s each on 16 vCPUs (AMD EPYC, Intel Xeon).", "r²SCAN relaxation of the stack in our DFT code, 10 runs (374 atoms): 226 to 627 s each on 16 vCPUs (Intel Xeon)."]}